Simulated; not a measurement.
{"formula": "Sr8IrGa2", "space_group": "C2/m", "property": "optical response and colour of a metal", "method": {"name": "r²SCAN", "program": "dft", "known_error": "In our tests on 21 metals, its reflectance near 633 nm missed the measured one by 4 percentage points in the median, but by 19 to 28 in copper, TiN and AuAl₂, and in an earlier test by 38 in VN."}, "notes": ["The spectrum is that of independent particles, without local fields or spin–orbit coupling. The free electrons' damping isn't calculated, but taken as 0.1 eV. The transitions between bands are smeared by 0.1 eV, and their lifetimes, which would smooth peaks and dips, are left out.", "A reflectance is a flat surface's at normal incidence, and the colour is that of its mirror reflection in daylight. They and ε are means over polarisations. The film is free-standing and has that mean ε, and the sunlight is AM1.5G. The sphere is far smaller than the wavelength, and a value for a range is a mean over photon energy.", "The lowest plasmon is taken as the first energy at which ε₁ rises through zero with an ε₂ under 2, or under 5 if that zero is sharp. The strongest peak of energy loss can lie far higher. Over 8 eV ε₁ often grazes zero, so the plasmon can be many eV wide, and another zero could have counted. Its energy hasn't been tested against measurement."], "values": {"unscreened_plasma_energy_of_free_electrons_eV": 1.71, "least_unscreened_plasma_energy_over_polarisations_eV": 1.34, "polarisation_of_plasmon_and_onset": "in the direction in which the crystal conducts best", "lowest_plasmon_eV": 9.52, "interband_onset_eV": null, "reflectance_percent": {"450 nm": 48, "550 nm": 50, "633 nm": 52, "650 nm": 52}, "permittivity_at_633_nm": {"ε1": -2.6, "ε2": 14}, "interband_ε2": {"0.5 eV": 37, "0.75 eV": 34, "1 eV": 20, "1.25 eV": 18, "1.5 eV": 18, "2 eV": 14, "3 eV": 6.9, "5 eV": 3.1}, "plasmonic_quality_−ε1/ε2_at_633_nm": 0.19, "colour_CIELAB": {"L*": 77, "a*": -1, "b*": 1, "C*": 2}, "sunlight_absorbed_by_an_opaque_piece_percent": 48, "daylight_through_a_10_nm_film_percent": 35, "width_of_hyperbolic_range_eV": 0.0, "absorption_of_a_small_sphere_in_water_um2_per_um3": {"400 to 700 nm": 28, "700 to 1350 nm": 7.4}, "mean_interband_ε2_from_800_to_2500_nm": 25}, "structure": {"cell": {"a": 19.716, "b": 5.592, "c": 7.527, "beta": 106.47}, "sites": [["Sr", "4i", 0.0913, 0, 0.4104], ["Sr", "4i", 0.1542, 0, 0.9553], ["Sr", "4i", 0.2867, 0, 0.6921], ["Sr", "4i", 0.4685, 0, 0.1935], ["Ir", "2a", 0, 0, 0], ["Ga", "4i", 0.3141, 0, 0.2842]], "relaxed_in": "r²SCAN", "starting_structure": "a calculated one from the Alexandria database"}, "ground_state": {"method": "r²SCAN", "program": "dft", "energy_above_hull_meV_per_atom": 99, "magnetic_order": "none"}, "notes_on_the_results": {"notes": ["The free electrons' plasma energy is 1.71 eV (2.2 along b, 1.5 at 31° from c and 1.3 at 15° from a). The plasmon is given for light polarised in the direction in which the crystal conducts best. That polarisation's ε₁ first rises through zero at 1.00 eV, but with an ε₂ of 15 that is too damped to count as a plasmon. The lowest zero that is sharp, or has little loss, is the plasmon at 9.52 eV.", "For light polarised in the direction in which the crystal conducts best, the ε₂ of the transitions between bands is already over 1 at 0.3 eV, the lowest energy that is looked at, so no onset is given. A clear window, in which it stays under 1 just above the plasmon, is looked for only where the plasmon lies under 5 eV.", "At 633 nm, by axis, ε is −4.8 + 15i nearly perpendicular to the bc plane, −2.6 + 15i at 6° from c and −0.39 + 12i along b. Depending on the polarisation, the reflectance runs from 46 to 56%, a contrast of 11 points by the unrounded values.", "The absorption of a small sphere of it in water has no strong, clear peak between 0.5 and 5 eV, but rises to 118 μm² per μm³ by 5 eV. The sphere's plasmon needs ε₁ near −3.5 and a small ε₂.", "From 1.01 eV to 1.81 eV, ε₁ is negative for one polarisation and positive for another, and that is the widest of several such stretches. But to count as hyperbolic it has to be larger in size than ε₂ in both, and no such range is 0.05 eV wide. Within that stretch it comes nearest at 1.48 eV, where ε is −1.8 + 20i at 6° from a and 6.0 + 20i nearly perpendicular to the ab plane."]}, "run_times": {"this_property": ["r²SCAN single point with independent-particle optics (11 atoms, 196 k-points, 212 bands, k·p interpolation between the k-points): 51 s on 16 vCPUs (AMD EPYC)."]}}